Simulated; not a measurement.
{"formula": "TiCuGa", "space_group": "P6_3/mmc", "property": "Bader charges", "method": {"name": "r²SCAN, with Bader's analysis of the density", "program": "our DFT code", "known_error": "In our tests on over 100 crystals, our DFT code's and VASP's mean charges of an element differed by 0.01 e in the median, and by about 0.3 e at most, in perchlorates, where our DFT code's match a calculation with all the electrons."}, "notes": ["A Bader charge is not an oxidation state: in a salt it's usually smaller, and in an alloy it also counts how the atoms share the space.", "Our own script averages the atoms' charges, and gives any maximum of the density on a bond between two like atoms of a non-metal or metalloid to those atoms.", "Electrons between the atoms, as in an electride, count as an atom's unless the density has a maximum there.", "The remaining notes are on the crystal's structure and ground state.", "r²SCAN can give a metal moments that are too large, or that the real one lacks, and can choose the wrong order."], "structure": {"cell": {"a": 4.159, "c": 5.748}, "sites": [["Ti", "2a", 0, 0, 0], ["Cu", "2c", "1/3", "2/3", 0.25], ["Ga", "2d", "1/3", "2/3", 0.75]], "relaxed_in": "r²SCAN", "starting_structure": "a calculated one from the Alexandria database"}, "values": {"mean_charges_e": {"Ti": 1.28, "Cu": -0.72, "Ga": -0.56}, "mean_basin_volumes_Å3": {"Ti": 11.0, "Cu": 15.3, "Ga": 16.8}}, "ground_state": {"method": "r²SCAN", "program": "our DFT code", "energy_above_hull_meV_per_atom": 0, "magnetic_order": "antiferromagnetic"}, "run_times": {"this_property": ["Our DFT code, r²SCAN single point with Bader charges (12 atoms, 648 k-points, spin-polarised): 38 s on 16 vCPUs (AMD EPYC)."]}}